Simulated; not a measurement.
{"material": "Fm-3m Fe₃Si(111) on Fd-3m TiW(111) [bcc (111)]", "family": "joints between two conductors", "design": {"substrate": "TiW", "film": "Fe3Si", "fit": 1}, "method": "One abrupt interface between two stoichiometric slabs in vacuum, at 0 K, with the film strained to the substrate. Indices are on the axes of each space group's standard setting. Each crystal was relaxed beforehand in r²SCAN+rVV10 in VASP. The learned potential PET-MAD ranked its faces and endings, and with D3 chose the arrangement, and but for magnetic metals and some other magnets set the film's thinning and inner displacements and each slab's far face, which DFT holds as they are. r²SCAN+rVV10 in our DFT code (PAW, 480 eV, dipole correction) relaxed up to 6 Å on each side of the interface, and the same atoms of each slab alone, for up to three pairs of endings. The values are those of the pair with the highest work of separation less the cost of its two cuts, which is the potential's less what the bare slabs gain in DFT.", "check_against_measurements": {"summary": "The works were compared with published values for 30 pairs. The 6 pairs of solid elements, whose values rest on estimated surface energies, were 0.27 J/m² off (root mean square), but the 24 of a metal on a carbide, nitride or boride, mostly measured as liquid drops and then raised by 28% (the median by which the solid metals' calculated surface energies exceed their liquids' measured surface tensions), were 1.3 J/m² too high on average, and their differences hardly beat predicting none (1.15 against 1.26 J/m²). The work functions of 41 faces, nearly all of elements, were 0.31 eV off, and 0.11 eV too low on average. Works between other compounds, and the distance, are unchecked. About a fifth of the library was added after this comparison: most of its magnets, ordered alloys and semimetals, every crystal of over 24 atoms, and those with Pr, Nd or a noble gas.", "properties": {"work of separation": {"bar": "missed, with an error in a change of 1.18 J/m², against a bar of 0.45 and 1.44 for predicting no change", "least_change_taken_as_resolved": "1.45 J/m²"}, "contact potential": {"bar": "missed, with an error in a change of 0.41 eV, against a bar of 0.30 and 0.82 for predicting no change", "least_change_taken_as_resolved": "0.45 eV"}}}, "warnings": ["r²SCAN often makes a magnetic metal's moments too large, as it may Fe₃Si's.", "Under this face, TiW's ordered cell has planes with unlike shares of Ti and W, where a random alloy's are alike. So its bare levels and the values belong to this ordering and ending, and needn't be the alloy's.", "TiW is a small ordered cell, which stands for a crystal whose mixed atoms are usually disordered.", "Nothing tests how far the two crystals would react in time, or whether this interface could be grown. Other faces, endings or oxygen contents can give very different values."], "substrate": {"formula": "TiW", "space_group": "Fd-3m", "lattice_lengths_A": [6.341, 6.341, 6.341], "face": "(111)", "cells_in_the_ending": 1, "outer_planes_before_relaxing": "Ti, W at 0.9 Å, W at 1.8 Å, Ti at 2.7 Å", "on_the_relaxed_bare_face": "each element's outermost atom lies at a depth of 0.0 Å for Ti and 1.0 Å for W", "bare_work_function_eV": 3.26}, "film": {"formula": "Fe3Si", "space_group": "Fm-3m", "lattice_lengths_A": [5.609, 5.609, 5.609], "face": "(111)", "cells_in_the_ending": 1, "outer_planes_before_relaxing": "Fe, Fe at 0.8 Å, Fe at 1.6 Å, Si at 2.4 Å", "on_the_relaxed_bare_face": "each element's outermost atom lies at a depth of 0.0 Å for Fe and 2.6 Å for Si", "note": "The lattice lengths are the unstrained crystal's, and the bare levels the strained film's.", "bare_work_function_eV": 3.91}, "fit": "4 cells of Fe₃Si(111) on 3 of TiW(111), with [1-10] along [1-21], in 52.2 Å² and 112 atoms; the film is strained by −2.1% and −2.1% in the plane and +2.3% along its normal", "values": {"work_of_separation_J_per_m2": 4.72, "shortest_distance_across_A": 2.33, "contact_potential_eV": 0.65}, "standard_errors": {"work_of_separation_J_per_m2": 0.11, "contact_potential_eV": 0.05}, "definitions": {"work_of_separation_J_per_m2": "The energy to part the interface into two relaxed slabs, with the film still strained.", "shortest_distance_across_A": "The shortest distance between an atom of the substrate and one of the film.", "contact_potential_eV": "The film's work function less the substrate's, on the bare faces that join.", "standard_errors": "Rough allowances for tied endings, a field in a slab, charge in r²SCAN's bands or a semimetal's gap on the k-mesh. They aren't statistical, and leave out the method's own error."}, "search": ["the learned potential PET-MAD, with D3's dispersion, relaxed 72 placings of 9 pairs of endings, and has a work of separation of 5.53 J/m² for this one", "TiW ends, before relaxing and in one cell of its face, in Ti, W at 0.9 Å, W at 1.8 Å, Ti at 2.7 Å", "Fe₃Si ends, before relaxing and in one cell of its face, in Fe, Fe at 0.8 Å, Fe at 1.6 Å, Si at 2.4 Å", "TiW's indices are on its ordered cell's axes, and its (111) is the (111) face of its parent bcc", "the potential has no spin, and was given Cr in place of Fe", "in the search, magnetic Fe₃Si kept its bulk's structure throughout"], "other_endings": ["in the same DFT with TiW ending in Ti, Ti at 0.9 Å, W at 1.8 Å, W at 2.7 Å, which ranks 0.02 J/m² behind: contact potential +0.55 eV and work of separation 4.94 J/m², with a bare work function of 3.36 eV for TiW and Fe–Ti nearest across (its joined cell's furthest atom, of Ti, moved 0.69 Å)", "in the same DFT with TiW ending in W, W at 0.9 Å, Ti at 1.8 Å, Ti at 2.7 Å, which ranks 0.50 J/m² behind: contact potential −0.55 eV and work of separation 4.47 J/m², with a bare work function of 4.46 eV for TiW and Fe–W nearest across (its joined cell's furthest atom, of W, moved 0.99 Å)", "another pair of endings ties with the first, in this ranking or in the potential's alone, so its values could have come first"], "bonding": "shortest distance across 2.33 Å (Fe–Ti, the film's atom first); contacts within 1.17 times their covalent radii and 0.7 Å of both atoms' shortest: Fe–Ti 28.7 per nm² at 2.33–2.95 Å, Fe–W 21.1 per nm² at 2.53–3.00 Å", "magnetism": ["bulk Fe₃Si is ferromagnetic, with 2.1 to 2.6 µB on Fe and 6.5 µB for each formula unit, which came lowest from 10 collinear starts in VASP's r²SCAN before it was relaxed, by 89 meV for each magnetic atom; longer and non-collinear orders weren't tried, and the real crystal's may differ", "in our DFT code's spheres, which differ from VASP's, its magnetic atoms nearest the interface have 2.3 to 2.6 µB on Fe, against 2.6 to 3.2 µB on Fe at the bare face; inside the slab they have 2.0 µB on Fe", "with spins started as in the bulk, the joined cell has 110.7 µB, and its parts 108.5"], "moments_of_the_structures_atoms_bohr_magnetons": [1.06, 0.06, -0.18, 0.58, 0.41, -0.03, 0.01, 0.49, 0.35, -0.02, 0.03, -0.18, -0.48, -0.02, 0.01, -0.61, 1.06, 0.06, -0.18, 0.58, 0.41, -0.03, 0.01, 0.49, 0.37, -0.02, 0.03, -0.33, -0.47, -0.02, 0.03, -0.6, 1.06, 0.06, -0.18, 0.58, 0.41, -0.03, 0.01, 0.49, 0.38, -0.02, 0.03, -0.36, -0.48, -0.02, 0.15, -0.61, -0.14, 2.24, 2.66, 2.07, -0.09, 2.05, 2.62, 2.02, -0.09, 1.97, 2.6, 1.95, -0.07, 2.23, 2.43, 2.6, -0.14, 2.24, 2.66, 2.07, -0.09, 2.05, 2.62, 2.03, -0.09, 1.97, 2.63, 1.95, -0.07, 2.32, 2.43, 2.61, -0.14, 2.24, 2.66, 2.07, -0.09, 2.05, 2.62, 2.03, -0.09, 1.98, 2.63, 1.95, -0.09, 2.31, 2.44, 2.31, -0.14, 2.24, 2.66, 2.07, -0.09, 2.02, 2.62, 2.03, -0.09, 1.97, 2.63, 2.21, -0.07, 2.31, 2.65, 2.6], "structure": {"cell_A": [[0.0, 7.766, 0.0], [-6.726, -3.883, 0.0], [0.0, 0.0, 40.32]], "symbols": "Ti W W Ti Ti W W Ti Ti W W Ti Ti W W Ti Ti W W Ti Ti W W Ti Ti W W Ti Ti W W Ti Ti W W Ti Ti W W Ti Ti W W Ti Ti W W Ti Si Fe Fe Fe Si Fe Fe Fe Si Fe Fe Fe Si Fe Fe Fe Si Fe Fe Fe Si Fe Fe Fe Si Fe Fe Fe Si Fe Fe Fe Si Fe Fe Fe Si Fe Fe Fe Si Fe Fe Fe Si Fe Fe Fe Si Fe Fe Fe Si Fe Fe Fe Si Fe Fe Fe Si Fe Fe Fe", "substrate_atoms": 48, "positions_from_the_learned_potential_A": [[-4.48, -0.0, 6.61], [-2.24, 1.29, 7.61], [-4.48, 2.58, 8.3], [-4.48, -0.0, 9.28], [-2.24, 1.29, 10.22], [-4.48, 2.59, 11.11], [-4.48, 0.0, 12.02], [-2.24, 1.29, 12.94], [-4.48, 2.59, 13.85], [-4.48, 0.0, 14.77], [-2.22, 1.25, 15.67], [-4.47, 2.59, 16.43], [-4.56, 0.02, 17.51], [-2.19, 1.11, 18.42], [-4.49, 2.59, 18.84], [-2.33, 2.86, 20.37], [-6.72, 3.88, 6.61], [-4.48, 5.17, 7.61], [-6.72, -1.3, 8.3], [-6.73, 3.88, 9.28], [-4.48, 5.18, 10.22], [-0.0, 2.59, 11.11], [0.0, 0.0, 12.02], [-4.48, 5.18, 12.94], [0.0, 2.59, 13.85], [0.0, 0.0, 14.77], [-4.46, -2.54, 15.67], [-0.01, 2.59, 16.56], [-6.67, -3.83, 17.52], [-4.38, -2.44, 18.44], [-0.01, 2.57, 19.24], [-5.21, 0.48, 20.31], [-2.24, 3.88, 6.61], [-6.72, 1.29, 7.61], [-2.24, 6.47, 8.3], [-2.24, 3.88, 9.28], [-0.0, 5.18, 10.22], [-2.24, 6.47, 11.11], [-2.24, 3.88, 12.02], [-6.73, 1.29, 12.94], [-2.24, 6.47, 13.85], [-2.24, 3.88, 14.77], [-0.05, 5.18, 15.67], [-2.24, 6.47, 16.73], [-2.22, 3.83, 17.56], [-0.16, 5.22, 18.45], [-2.25, 6.45, 19.94], [-5.89, 4.26, 20.34], [-1.13, 4.49, 33.71], [-2.25, 6.43, 32.88], [-3.37, 4.49, 32.06], [-1.13, 4.49, 31.23], [-2.25, 6.43, 30.4], [-3.37, 4.49, 29.57], [-1.13, 4.49, 28.74], [-2.25, 6.43, 27.92], [-3.37, 4.49, 27.09], [-1.13, 4.49, 26.26], [-2.25, 6.43, 25.43], [-3.37, 4.49, 24.6], [-1.13, 4.49, 23.78], [-2.25, 6.43, 22.95], [-3.37, 4.49, 22.12], [-1.13, 4.49, 21.29], [-1.13, 0.6, 33.71], [-2.25, 2.54, 32.88], [-3.37, 0.6, 32.06], [-1.13, 0.6, 31.23], [-2.25, 2.54, 30.4], [-3.37, 0.6, 29.57], [-1.13, 0.6, 28.74], [-2.25, 2.54, 27.92], [-3.37, 0.6, 27.09], [-1.13, 0.6, 26.26], [-2.25, 2.54, 25.43], [-3.37, 0.6, 24.6], [-1.13, 0.6, 23.78], [-2.25, 2.54, 22.95], [-3.37, 0.6, 22.12], [-1.13, 0.6, 21.29], [-4.49, 2.54, 33.71], [-5.61, 4.49, 32.88], [-0.01, 6.43, 32.06], [-4.49, 2.54, 31.23], [-5.61, 4.49, 30.4], [-0.01, 6.43, 29.57], [-4.49, 2.54, 28.74], [-5.61, 4.49, 27.92], [-0.01, 6.43, 27.09], [-4.49, 2.54, 26.26], [-5.61, 4.49, 25.43], [-0.01, 6.43, 24.6], [-4.49, 2.54, 23.78], [-5.61, 4.49, 22.95], [-0.01, 6.43, 22.12], [-4.49, 2.54, 21.29], [-4.49, -1.34, 33.71], [-5.61, 0.6, 32.88], [-0.01, 2.54, 32.06], [-4.49, -1.34, 31.23], [-5.61, 0.6, 30.4], [-0.01, 2.54, 29.57], [-4.49, -1.34, 28.74], [-5.61, 0.6, 27.92], [-0.01, 2.54, 27.09], [-4.49, -1.34, 26.26], [-5.61, 0.6, 25.43], [-0.01, 2.54, 24.6], [-4.49, -1.34, 23.78], [-5.61, 0.6, 22.95], [-0.01, 2.54, 22.12], [-4.49, -1.34, 21.29]], "relaxed_positions_A": [[-4.48, -0.0, 6.61], [-2.24, 1.29, 7.61], [-4.48, 2.58, 8.3], [-4.48, -0.0, 9.28], [-2.24, 1.29, 10.22], [-4.48, 2.59, 11.11], [-4.48, 0.0, 12.02], [-2.24, 1.29, 12.94], [-4.48, 2.59, 13.85], [-4.48, 0.0, 14.77], [-2.23, 1.28, 15.69], [-4.48, 2.59, 16.54], [-4.48, -0.03, 17.54], [-2.2, 1.25, 18.46], [-4.48, 2.59, 19.03], [-2.41, 3.59, 20.33], [-6.72, 3.88, 6.61], [-4.48, 5.17, 7.61], [-6.72, -1.3, 8.3], [-6.73, 3.88, 9.28], [-4.48, 5.18, 10.22], [-0.0, 2.59, 11.11], [0.0, 0.0, 12.02], [-4.48, 5.18, 12.94], [0.0, 2.59, 13.85], [0.0, 0.0, 14.77], [-4.48, -2.57, 15.69], [-0.0, 2.59, 16.62], [-6.75, -3.87, 17.54], [-4.46, -2.53, 18.46], [-0.0, 2.59, 19.35], [-4.66, 0.29, 20.32], [-2.24, 3.88, 6.61], [-6.72, 1.29, 7.61], [-2.24, 6.47, 8.3], [-2.24, 3.88, 9.28], [-0.0, 5.18, 10.22], [-2.24, 6.47, 11.11], [-2.24, 3.88, 12.02], [-6.73, 1.29, 12.94], [-2.24, 6.47, 13.85], [-2.24, 3.88, 14.77], [-0.02, 5.17, 15.69], [-2.24, 6.47, 16.64], [-2.22, 3.9, 17.54], [-0.06, 5.16, 18.46], [-2.24, 6.47, 19.49], [-6.38, 3.89, 20.33], [-1.13, 4.51, 33.84], [-2.25, 6.46, 33.01], [-3.37, 4.51, 32.19], [-1.13, 4.51, 31.36], [-2.25, 6.46, 30.53], [-3.37, 4.51, 29.7], [-1.13, 4.51, 28.87], [-2.25, 6.46, 28.05], [-3.37, 4.51, 27.22], [-1.12, 4.51, 26.42], [-2.25, 6.46, 25.6], [-3.36, 4.52, 24.81], [-1.14, 4.55, 23.93], [-2.24, 6.46, 22.99], [-3.26, 4.45, 22.5], [-0.65, 4.87, 21.14], [-1.13, 0.63, 33.84], [-2.25, 2.57, 33.01], [-3.37, 0.63, 32.19], [-1.13, 0.63, 31.36], [-2.25, 2.57, 30.53], [-3.37, 0.63, 29.7], [-1.13, 0.63, 28.87], [-2.25, 2.57, 28.05], [-3.37, 0.63, 27.22], [-1.12, 0.64, 26.42], [-2.23, 2.57, 25.59], [-3.37, 0.63, 24.81], [-1.15, 0.6, 23.93], [-2.17, 2.53, 23.07], [-3.48, 0.57, 22.5], [-1.67, 0.86, 21.14], [-4.49, 2.57, 33.84], [-5.61, 4.51, 33.01], [-0.01, 6.46, 32.19], [-4.49, 2.57, 31.36], [-5.61, 4.51, 30.53], [-0.01, 6.46, 29.7], [-4.49, 2.57, 28.87], [-5.61, 4.51, 28.05], [-0.01, 6.46, 27.22], [-4.49, 2.57, 26.43], [-5.61, 4.53, 25.59], [-0.01, 6.47, 24.81], [-4.49, 2.58, 24.0], [-5.6, 4.6, 23.07], [-0.0, 6.59, 22.5], [-4.49, 2.58, 21.56], [-4.49, -1.31, 33.84], [-5.61, 0.63, 33.01], [-0.01, 2.57, 32.19], [-4.49, -1.31, 31.36], [-5.61, 0.63, 30.53], [-0.01, 2.57, 29.7], [-4.49, -1.31, 28.87], [-5.61, 0.63, 28.05], [-0.01, 2.57, 27.22], [-4.5, -1.31, 26.42], [-5.62, 0.62, 25.59], [-0.0, 2.58, 24.65], [-4.45, -1.31, 23.93], [-5.68, 0.6, 23.07], [-0.0, 2.58, 22.01], [-4.4, -1.87, 21.15]], "largest_force_eV_per_A": 0.077}, "run_times": ["structure search with the learned potential PET-MAD and D3 (112 atoms): 229 s on 16 vCPUs (AMD EPYC).", "r²SCAN+rVV10 relaxation of a slab in our DFT code, 5 runs (112 atoms): 1,454 to 3,856 s each on 60 vCPUs (AMD EPYC, Intel Xeon).", "r²SCAN+rVV10 single point of a slab in our DFT code (112 atoms): 16,608 s on 60 vCPUs (Intel Xeon).", "r²SCAN+rVV10 relaxation of a slab in our DFT code, 4 runs (48 to 64 atoms): 66 to 1,491 s each on 16 vCPUs (AMD EPYC, Intel Xeon).", "r²SCAN+rVV10 single point of a slab in our DFT code, 4 runs (48 to 64 atoms): 38 to 541 s each on 16 vCPUs (AMD EPYC, Intel Xeon).", "r²SCAN+rVV10 single point of a slab in our DFT code, 2 runs (112 atoms): 490 to 751 s each on 60 vCPUs (AMD EPYC)."]}